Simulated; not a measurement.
{"formula": "CoRuRh2Ir4", "space_group": "P2/m", "property": "magnetic ground state among collinear orders", "method": {"name": "r²SCAN", "program": "dft", "known_error": "On metals of V to Ni other than oxides and halides in our tests, it told rightly whether a magnet has a net moment or is an antiferromagnet in 82 of 96, made strong magnets' net moments 14% too large on average, and gave moments to 13 of 22 that have no magnetic order. Its competing phases and elements may have used any of our builds. Put on one zero, their energies agreed within 0.13 meV per atom in nine of ten, but about one magnetic run in fifty ended in another state."}, "notes": ["The moments are spins alone, and a site's is that within a sphere whose radius is about 0.4 of its atom's shortest bond.", "A label such as Rh2 counts that element's sites, in the structure's order.", "The values with spin–orbit coupling rest on a further run, with no atom moved and the spins started along c. All the others leave it out.", "r²SCAN puts the magnetic metals Cr, Fe and Co too low in energy beside many of their compounds, so one that has been made can seem unstable, most of all where that element is among its competing phases.", "Plain r²SCAN's moments in the antiferromagnetic metals that we tested were about right where the measured ones are large, but 1 to 2 μB too high where those are about 2 μB or less. Plain r²SCAN also gives moments, small or large, to many metals that have no magnetic order."], "caution": "Some of these results are doubtful; see the notes after them.", "structure": {"cell": {"a": 4.643, "b": 2.687, "c": 8.892, "beta": 100.09}, "sites": [["Co", "1a", 0, 0, 0], ["Ru", "1e", 0.5, 0.5, 0], ["Rh", "1f", 0, 0.5, 0.5], ["Rh", "1g", 0.5, 0, 0.5], ["Ir", "2m", 0.251, 0, 0.7553], ["Ir", "2n", 0.2466, 0.5, 0.2442]], "relaxed_in": "r²SCAN", "starting_structure": "a calculated one from the Alexandria database"}, "values": {"magnetic_order": "antiferromagnetic", "kind_of_order_is_decided_in_this_method": true, "net_moment_μB_per_formula_unit": 0.0, "site_moments_μB": {"Co": [1.96, -1.96], "Rh2": [0.05, -0.05], "Ir2": [0.09, -0.09]}, "with_spin_orbit": {"sizes_of_spin_moments_μB": {"Co": 1.9}}, "without_it_on_the_same_k_points": {"sizes_of_spin_moments_μB": {"Co": 1.93}}, "list_of_orders": [{"order": "the ground state's order (spins opposed in none of the Co–Co pairs at 2.69 Å, all at 4.64 Å and all at 8.89 Å)", "energy_meV_per_magnetic_atom": -65}, {"order": "spins opposed in none of the Co–Co pairs at 2.69 Å, all at 4.64 Å and half at 8.89 Å", "energy_meV_per_magnetic_atom": -55}, {"order": "spins opposed in none of the Co–Co pairs at 2.69 Å, all at 4.64 Å and none at 8.89 Å", "energy_meV_per_magnetic_atom": -48}, {"order": "parallel spins", "energy_meV_per_magnetic_atom": 0}, {"order": "spins opposed in all of the Co–Co pairs at 2.69 Å, none at 4.64 Å and none at 8.89 Å", "energy_meV_per_magnetic_atom": 10.5}]}, "ground_state": {"method": "r²SCAN", "program": "dft", "energy_above_hull_meV_per_atom": 45}, "notes_on_the_results": {"notes": ["By their coarse meshes of k-points, the list's energies can be several meV off.", "Spins are parallel out to 2.69 Å, and opposed in all of the Co–Co pairs at 4.64 Å and in 2/3 at 5.37 Å. The spins form alternating (1 0 −1) layers, 4.4 Å apart.", "This is the lowest state found from 13 collinear starts. The list's distances and energies, per Co, are from rougher runs with fewer k-points, on the structure relaxed from parallel spins. With the two compared states relaxed and with the full k-points, this state lies 72 meV per Co below parallel spins. The list leaves out further states, from +19.9 up."]}}